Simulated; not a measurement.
{"formula": "Be2C", "space_group": "Fm-3m", "property": "point defect", "of": {"defect": "V on Be's site"}, "method": {"name": "r²SCAN supercell at one k-point, searched from several starting structures in PBEsol, corrected for its size, and set against HSE06's band edges", "program": "VASP 6.6.1, with our DFT code for the band edges and the permittivity, and pydefect 0.10.1 for the correction", "known_error": "Twenty-nine levels of Ti to Cu, nearly all in tetrahedral semiconductors, were 0.2 eV from measured ones on average, but both in gaps of over 3.5 eV were 0.8 too high; formation energies were 0.5 eV off for Schottky and Frenkel pairs, nearly all in halides, and a like calculation of neutral oxygen vacancies was 0.8 eV off."}, "notes": ["Aligned by the mean electrostatic potential, HSE06's valence-band top lies 0.45 eV below r²SCAN's, and its conduction-band bottom 0.06 eV below r²SCAN's, whose gap is 1.52 eV with the supercell's settings. Unless it is said below, a deep level stays put while those edges move, so its depth changes by that edge's shift.", "The remaining notes are on the crystal's structure and ground state.", "The gap in r²SCAN is typically 20 to 30% too narrow, by our tests."], "caution": "Some of these results are doubtful; see the notes after them.", "structure": {"cell": {"a": 4.321}, "sites": [["Be", "8c", 0.25, 0.25, 0.25], ["C", "4a", 0, 0, 0]], "relaxed_in": "r²SCAN", "starting_structure": "a measured one from the Crystallography Open Database"}, "values": {"host_band_gap_eV": 1.91, "stable_charges": [3, 2, 1, 0], "transition_levels": [{"charges": "+3/+2", "above_valence_band_eV": 0.28, "below_conduction_band_eV": 1.63}, {"charges": "+2/+1", "above_valence_band_eV": 0.57, "below_conduction_band_eV": 1.34}, {"charges": "+1/0", "above_valence_band_eV": 1.63, "below_conduction_band_eV": 0.28}], "formation_energy_with_fermi_level_at_valence_band_top_eV": {"+3": 2.38, "+2": 2.67, "+1": 3.24, "0": 4.87, "-1": 6.95, "-2": 9.39}, "formation_energy_with_fermi_level_in_mid_gap_eV": 4.19, "growth_for_these_energies": {"favours_the_defect": "most", "chemical_potentials_from_elements_at_0_K_eV": {"V": -0.63, "Be": -0.09}, "in_equilibrium_with": ["solid VBe₃ (structure by analogy)", "solid V₆C₅ from the Materials Project"]}, "unpaired_electrons": {"+3": 0, "+2": 1, "+1": 2, "0": 3}, "capture_of_a_carrier": {"charge_before": 2, "captures": "electron", "zero_phonon_line_eV": 1.34, "relaxation_energy_eV": 0.47, "mean_phonon_energy_meV": 106, "huang_rhys_factor": 4.4, "classical_barrier_to_nonradiative_capture_eV": 0.41, "emission_peak_if_radiative_eV": 0.87, "emission_width_at_300_K_eV": 0.53}}, "ground_state": {"method": "r²SCAN", "program": "our DFT code", "energy_above_hull_meV_per_atom": 0, "magnetic_order": "none"}, "notes_on_the_results": {"notes": ["Charges from +3 to −3 were calculated, in a supercell of 108 atoms whose images lie 9.7 Å apart. There, at one mean-value k-point, away from Γ, VASP relaxed 36 defect structures with PBEsol, and then, with r²SCAN, the best at each charge that the defect held. A relaxation stops, often at its first step in the second functional, once it is predicted to gain under 4 meV more in the first or 8 meV in the second, and that gain is counted. One that runs out of steps may have up to 50 meV left. The size correction (after Kumagai and Oba) uses a static permittivity of 14.5.", "No negative state was found to be stable in the gap (though the crossing (0/−1) lies only 0.17 eV inside the conduction band).", "At a charge of +3, it has 4 C at 1.87 Å and 6 Be at 2.32 Å, where Be had 4 C at 1.87 Å and 6 Be at 2.16 Å. At a charge of +2, with one unpaired electron and 80% of the atoms' spin on one V, it has 4 C at 1.92 Å and 6 Be at 2.29 to 2.32 Å, where Be had 4 C at 1.87 Å and 6 Be at 2.16 Å. At a charge of +1, with two unpaired electrons and 80% of the atoms' spin on one V, it has 4 C at 1.97 Å and 6 Be at 2.28 Å, where Be had 4 C at 1.87 Å and 6 Be at 2.16 Å. At a charge of 0, with three unpaired electrons and 77% of the atoms' spin on one V, it has 4 C at 1.97 to 2.03 Å and 6 Be at 2.27 Å, where Be had 4 C at 1.87 Å and 6 Be at 2.16 Å.", "At a charge of +2 the defect can capture an electron from the conduction-band bottom, which frees 1.34 eV. The atoms then move, by 0.5 amu^½ Å in mass-weighted distance, and give 0.47 eV to phonons, so the emission peaks at 0.87 eV. Of that relaxation, 0.19 eV is the correction for the cell's size, mostly for the ions' polarisation beyond it. The motion and its forces are only those within the cell. By the forces that set off that motion, the phonons' mean energy is 106 meV, and so the Huang–Rhys factor is 4.4. That makes the band 0.52 eV wide at half its height in the cold, and 0.53 eV at 300 K. The two states' parabolas cross 0.41 eV up, which is the classical barrier to capture without light. Any error in HSE06's gap passes into these energies. Stiff modes rule the phonons' mean energy, so the Huang–Rhys factor is a lower bound. This isn't the light of a transition within V's own d or f shells, which wasn't calculated. In our tests in GaN, this method's emission peaks were 0.15 to 0.9 eV too low.", "Where V has a partly filled d or f shell, its levels are less sure, since r²SCAN misplaces such a shell. That near the valence-band top, and at so high a charge, (+3/+2) may not lie in the gap at all, given the error of the correction for the cell's size.", "With the Fermi level at the valence-band top, the formation energy is 12.45 eV at a charge of −3. By these runs that charge is never stable, and in a larger cell the defect may not keep it.", "The size correction reaches 1.5 eV, so the energy at a charge of +3 is less sure. The level (+3/+2) lies inside r²SCAN's own valence band, and would leave the gap if it moved with that edge to HSE06's. Only the nearest neighbours are listed, so longer bonds may be left out."]}, "run_times": {"this_property": ["Our DFT code, r²SCAN single point (3 atoms, 432 k-points): 4 s on 4 vCPUs (AMD EPYC).", "Our DFT code, HSE06 single point with band energies (3 atoms, 432 k-points, bands at 1 k-point): 5 s on 16 vCPUs (AMD EPYC).", "Our DFT code, r²SCAN single point with band energies (3 atoms, 10×10×10 k-mesh, bands at 4 k-points): 4 s on 4 vCPUs (AMD EPYC).", "Our DFT code, r²SCAN DFPT Γ-point phonons, permittivity and Born charges with their ground state (3 atoms, 432 k-points, further k-points of its own for the field's response): 6 s on 4 vCPUs (AMD EPYC).", "pydefect, finite-size charge corrections, 40 runs: 2 to 3 s each on 4 vCPUs, summing to 82 s.", "Its runs, timed or not, include those on the perfect crystal, and any on an element, but not those behind its hull of competing phases."]}}